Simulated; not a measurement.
{"property": "adsorption energy", "adsorbate": "WOCl4", "adsorbate_name": "tetrachlorooxotungsten", "adsorbate_formula": "Cl4OW", "surface": "bare TiN(100)", "series": ["Adsorption of compounds of W on bare TiN(100), changing the ligands", "Adsorption of WOCl4 on the metals, nitrides and oxides that meet in selective deposition, changing the surface"], "definition": "The energy of the slab with one adsorbate, less those of the relaxed clean slab and the free adsorbate, so that a negative one means binding. It has no zero-point, thermal or spin–orbit term.", "method": "Plane-wave PAW DFT, with a dipole correction and Gaussian smearing of 0.2 eV, extrapolated to none. r²SCAN+rVV10 relaxed the slabs at a cutoff of 570 eV with a shifted 2×2 mesh, and their energies are single points with a Γ-centred 3×3 mesh. rev-vdW-DF2 and vdW-DF2 each relaxed the lowest structure and its references again, with no search of its own (so a looser form may be lower in it) and with the slab scaled to its own lattice, at 510 eV (570 for vdW-DF2). The free adsorbate is in a box, at Γ with 0.01 eV of smearing. The DFT code's cutoffs are the middle of a smooth edge, and its single points have its search for lower electronic states. The slab's runs have no spin, and that with the adsorbate was tested for a magnetic state.", "slab": "The slab was cut from the bulk crystal, with 4 atomic layers. The lowest 2 are held at the bulk's places. Its cell has 52 Ti and 52 N, and one adsorbate on one side, which is 0.86 per nm².", "search": "The learned potential PET-MAD with D3 and another learned potential proposed poses from 208 starts and 48 further moves. DFT took a few steps in 6 trials, and went on to relax 2. The search was for the whole molecule, and didn't look for its reactions, whose products may lie much lower. Starts were put in contact, so a barrier may lie between the gas and a structure here.", "known_errors": "Against 5 measured energies of small molecules on RuO₂, IrO₂ and TiN, r²SCAN+rVV10 failed our check. It missed them by 0.47 eV on average (41% of their mean), mostly binding too strongly. The other methods' errors in the energies were 31% in rev-vdW-DF2, 17% in vdW-DF2 and 36% in RPBE. None of those adsorbates had Cl or W. Against the RPA on its own structures, on Cu, Ru, Mo and TiN, r²SCAN+rVV10 bound molecules more strongly by 0.42 eV on average (44%, in 38 cases), and atoms and radicals by 0.45 eV (12%, in 17). rev-vdW-DF2 did so by 21% and 13%. In 70 random cases, two searches that were at least as thorough as this one differed by over 0.05 eV in five (by up to 1.2 eV, or about 50%), and in a sixth only one of them found a minimum with the molecule whole. So a lower structure is missed in a few per cent or more. In 25 cases, 1.3 to 2 times the area moved the energy by 0.02 eV on average (1%), and 0.19 at most. On ten metallic faces two more held layers moved CO's and O's energies by 0.06 eV on average (2%), and by 0.13 at most. ", "adsorption_energy_eV": {"r²SCAN+rVV10": -5.09, "rev-vdW-DF2": -4.44, "vdW-DF2": -3.89}, "agreement": "The 3 functionals agree on the sign. They span 1.20 eV, or 24% of r²SCAN+rVV10's value.", "log10_of_the_desorption_rate_per_s": {"about": "Only an estimate, which takes the binding energy for the barrier. Its prefactor of 1e16 per second is assumed, and could be off by two or three powers of ten. Each 0.1 eV of error in the energy is about another, and r²SCAN+rVV10 mostly binds too strongly, so the true rate is probably higher, and may lie outside the range. A reaction may come first.", "150 °C": {"r²SCAN+rVV10": -45, "range_over_the_functionals": [-45, -30]}, "300 °C": {"r²SCAN+rVV10": -29, "range_over_the_functionals": [-29, -18]}}, "in_r²SCAN+rVV10": {"geometry": {"about": "A bond here is a distance within 0.4 Å of the sum of two covalent radii, or 0.3 Å with H.", "binding": "Its O is bonded to 1 Ti of the surface; 3 of its Cl are each bonded to 1 Ti of the surface; its W is bonded to 1 N of the surface.", "bonds_to_the_surface": {"adsorbate O (which had bonds to 1 W) to surface Ti (which had 5 N among its neighbours)": {"ang": [2.03], "bond_index_ICOBI": [0.46]}, "adsorbate Cl (which had bonds to 1 W) to surface Ti (which had 5 N among its neighbours)": {"ang": [2.43, 2.43, 2.45], "bond_index_ICOBI": [0.43, 0.43, 0.43]}, "adsorbate W (which had bonds to 4 Cl and 1 O) to surface N (which had bonds to 5 Ti)": {"ang": [2.14], "bond_index_ICOBI": [0.54]}}, "height_of_its_lowest_O_over_the_outermost_N_and_Ti_ang": 2.1, "its_most_changed_bonds_free_and_adsorbed_ang": {"W–Cl": [[2.286, 2.561], [2.286, 2.412], [2.286, 2.411], [2.286, 2.35]], "W–O": [[1.672, 1.788]]}, "largest_move_in_the_slab_but_for_H_ang": {"Ti": 0.18}, "shortest_distance_to_its_periodic_images_ang": 6.16}, "parts_of_the_energy_eV": {"straining_the_slab": 1.07, "straining_the_adsorbate": 2.97, "between_its_periodic_images_without_the_slab": 0.0, "joining_the_two_in_those_shapes": -9.13}, "rVV10's_term_within_the_whole_eV": -0.72, "bader_charges_e": {"net_on_the_adsorbate's_atoms": -1.29, "at_its_closest_bonds_before_and_after": {"adsorbate O (which had bonds to 1 W)": [-0.73, -1.0], "adsorbate W (which had bonds to 4 Cl and 1 O)": [2.61, 2.16], "surface N (which had bonds to 5 Ti)": [-1.78, -1.83], "adsorbate Cl (which had bonds to 1 W)": [-0.47, -0.6]}}, "dipole_of_the_free_adsorbate_debye": 0.61, "work_function_clean_and_covered_eV": [2.78, 4.83], "d_band_centre_of_the_clean_site_from_the_fermi_level_eV": {"Ti": 0.83}, "vibrations": {"about": "Harmonic and unscaled. The slab is fixed but for atoms bonded to the adsorbate (unless 6.5 or more times as heavy as their partner), so some modes are partly the slab's. The zero-point change is with all of it fixed. The adsorbed list has only modes with over 12% of their kinetic energy on the adsorbate, so it may lack the W–N stretching against the surface, in which mostly the slab's lighter atom moves. Modes against the surface are rough, and those under 100 cm⁻¹ aren't listed.", "free_per_cm": [1059, 404, 388, 385, 325, 263, 263, 227, 160, 157, 157], "adsorbed_per_cm": [760, 438, 348, 323, 317, 312, 279, 276, 241, 233, 220, 216, 210, 206, 195, 181, 138, 132, 118, 112], "change_of_zero_point_energy_on_adsorption_eV": 0.02}, "other_relaxed_structures": [{"binding": "4 of its Cl are each bonded to 1 Ti of the surface; its W is bonded to 1 N of the surface.", "closest_bonds": ["adsorbate Cl (which had bonds to 1 W) to surface Ti (which had 5 N among its neighbours), 2.50 Å", "adsorbate Cl (which had bonds to 1 W) to surface Ti (which had 5 N among its neighbours), 2.50 Å"], "energy_from_the_same_zero_eV": -4.37}], "structure": {"about": "In Å, from the slab's nearest atom, with z along the outward normal.", "cell_ang": [[10.77, 0.0, 0.0], [0.0, 10.77, 0.0], [0.0, 0.0, 27.0]], "adsorbate": ["W 0.37 -1.87 2.17", "O 0.02 -0.12 2.02", "Cl 0.36 -1.79 4.51", "Cl 0.87 -4.36 2.45", "Cl 2.75 -1.58 2.43", "Cl -1.93 -2.52 2.43"], "nearest_atoms_of_the_slab": ["Ti 0.00 0.00 0.00", "N 0.42 -2.11 0.04", "Ti 2.54 -1.69 0.02", "Ti -1.70 -2.54 0.01", "Ti 0.84 -4.25 0.00", "N 2.09 0.40 -0.07", "N -2.09 -0.44 -0.07", "N -0.42 2.05 -0.04", "N 4.59 -1.28 -0.08", "N -3.75 -2.95 -0.08", "N 1.25 -6.28 -0.06", "N 2.93 -3.78 -0.06", "N -1.25 -4.62 -0.06", "Ti 1.67 2.45 -0.16", "Ti -2.49 1.62 -0.16", "Ti 4.15 0.80 -0.17", "Ti -4.14 -0.86 -0.17", "Ti 4.98 -3.37 -0.17", "Ti -3.32 -5.02 -0.17", "Ti 3.33 -5.85 -0.16", "Ti -0.83 -6.68 -0.16"]}}, "as_the_other_functionals_relaxed_it": {"rev-vdW-DF2": {"lattice_longer_by_percent": 0.1, "binding": "Its O is bonded to 1 Ti of the surface; its W is bonded to 1 N of the surface; 3 of its Cl are each bonded to 1 Ti of the surface.", "bond_from_its_O_to_Ti_ang": 2.04}, "vdW-DF2": {"lattice_longer_by_percent": 2.5, "binding": "Its O is bonded to 1 Ti of the surface; its W is bonded to 1 N of the surface; 3 of its Cl are each bonded to 1 Ti of the surface.", "bond_from_its_O_to_Ti_ang": 2.1}}, "orbital_levels_from_the_vacuum_eV": {"about": "An empty level within 1.2 eV of the vacuum is left out.", "r²SCAN+rVV10": {"free_adsorbate": {"highest_filled": -7.93, "lowest_empty": -5.57}}}, "runs_below": "They are those on the slab with its adsorbate, and any that ran out of memory. The references' had like inputs, and are left out with their warnings. The first steps were stopped after six on purpose, which the DFT code can call a failure.", "run_times": ["relaxations with a learned potential, and not DFT (110 atoms): 26 s on one shared H100.", "search for poses with the learned potential PET-MAD-S 1.6.0 and D3 (110 atoms): 540 s on 16 vCPUs (AMD EPYC).", "r²SCAN+rVV10 first steps from several poses in the DFT code, 2 runs (110 atoms): 320 to 790 s each on 8 vCPUs (AMD EPYC).", "r²SCAN+rVV10 relaxation (110 atoms): 166 s on 8 vCPUs (AMD EPYC).", "r²SCAN+rVV10 forces at displaced structures, for vibrations, in the DFT code (110 atoms): 3,833 s on 8 vCPUs (AMD EPYC).", "r²SCAN+rVV10 single point, 2 runs (110 atoms): 352 to 1,027 s each on 16 vCPUs (AMD EPYC).", "run in the DFT code that needed more memory: 362 s on 8 vCPUs (AMD EPYC).", "rev-vdW-DF2 relaxation (110 atoms): 191 s on 8 vCPUs (Intel Xeon).", "rev-vdW-DF2 single point (110 atoms): 50 s on 16 vCPUs (AMD EPYC).", "vdW-DF2 relaxation (110 atoms): 364 s on 8 vCPUs (Intel Xeon).", "vdW-DF2 single point (110 atoms): 184 s on 16 vCPUs (Intel Xeon)."]}